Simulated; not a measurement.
{"formula": "Sn2PoS6", "space_group": "P-31m", "property": "Bader charges", "method": {"name": "r²SCAN+rVV10, with Bader's analysis of the density", "program": "our DFT code", "known_error": "In our tests on over 100 crystals, our DFT code's and VASP's mean charges of an element differed by 0.01 e in the median, and by about 0.3 e at most, in perchlorates, where our DFT code's match a calculation with all the electrons."}, "notes": ["A Bader charge is not an oxidation state: in a salt it's usually smaller, and in an alloy it also counts how the atoms share the space.", "Our own script averages the atoms' charges, and gives any maximum of the density on a bond between two like atoms of a non-metal or metalloid to those atoms.", "The values leave out spin–orbit coupling.", "The remaining notes are on the crystal's structure and ground state.", "Nearly all the compounds of Po from which the hull is built are copies of like elements' compounds, so a missing competing phase is likelier than usual.", "Without spin–orbit coupling, the gap in r²SCAN+rVV10 of a compound of Pb, Bi or Po can be far wider than the real one, as it is in PbTe and Bi₂Te₃.", "With spin–orbit coupling a gap in r²SCAN+rVV10 is usually too narrow, so it needn't be nearer the real one than the gap without."], "values": {"mean_charges_e": {"Sn": 1.67, "Po": 1.48, "S": -0.8}, "mean_basin_volumes_Å3": {"Sn": 14.7, "Po": 20.8, "S": 28.3}}, "structure": {"cell": {"a": 6.496, "c": 6.013}, "sites": [["Sn", "2c", "1/3", "2/3", 0], ["Po", "1a", 0, 0, 0], ["S", "6k", 0.3522, 0, 0.2481]], "relaxed_in": "r²SCAN+rVV10", "starting_structure": "a guess, made by putting other elements into another crystal's structure, with its cell estimated from like compounds, by learned potentials and a fit to DFT's volumes"}, "ground_state": {"method": "r²SCAN+rVV10", "program": "our DFT code", "energy_above_hull_meV_per_atom": 0, "magnetic_order": "none"}, "run_times": {"this_property": ["Our DFT code, r²SCAN+rVV10 single point with Bader charges (9 atoms, 6×6×6 k-mesh): 18 s on 4 vCPUs (Intel Xeon)."]}}